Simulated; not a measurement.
{"formula": "FeCo2Pt8", "space_group": "C2/m", "property": "plasma frequency and Fermi velocity", "method": {"name": "r²SCAN", "program": "The DFT code and BoltzTraP2 26.3.1", "known_error": "In our tests on 28 metals, its plasma frequencies missed the measured ones by 13% in the median and were mostly too high, most of all in the magnets Fe and FeSn, at 1.7 and 2.6 times the measured."}, "notes": ["BoltzTraP2 interpolated the bands from 7676 irreducible k-points. The sums over the Fermi surface are at 300 K, without spin–orbit coupling. The plasma frequency is Drude's, unscreened. All electrons are taken to have one mean free path λ, which isn't calculated. Correlations that make electrons heavier are left out.", "These are the figures of the magnetic order that is given, and can change much with that order.", "The remaining notes are on the crystal's structure and ground state.", "r²SCAN puts the magnetic metals Cr, Fe and Co too low in energy beside many of their compounds, so one that has been made can seem unstable, most of all where that element is among its competing phases.", "r²SCAN can give a metal moments that are too large, or that the real one lacks, and can choose the wrong order."], "values": {"plasma_frequency_eV": 3.76, "rms_fermi_velocity_1e5_m_per_s": 3.14, "resistivity_times_mean_free_path_1e-16_ohm_m2": 13.2, "lowest_plasma_frequency_eV": 3.44, "highest_plasma_frequency_eV": 3.96, "resistivity_times_mean_free_path_along_best_axis_1e-16_ohm_m2": 11.2, "resistivity_times_mean_free_path_along_worst_axis_1e-16_ohm_m2": 17.2, "spin_polarisation_of_current_percent": 24}, "structure": {"cell": {"a": 13.941, "b": 3.883, "c": 6.082, "beta": 105.09}, "sites": [["Fe", "2a", 0, 0, 0], ["Co", "4i", 0.2737, 0, 0.3682], ["Pt", "4i", 0.0971, 0, 0.452], ["Pt", "4i", 0.181, 0, 0.9165], ["Pt", "4i", 0.3601, 0, 0.8094], ["Pt", "4i", 0.4533, 0, 0.2697]], "relaxed_in": "r²SCAN", "starting_structure": "a calculated one from the Alexandria database"}, "ground_state": {"method": "r²SCAN", "program": "dft", "energy_above_hull_meV_per_atom": 34, "magnetic_order": "ferromagnetic"}, "notes_on_the_results": {"notes": ["The plasma frequency is 3.96 eV normal to the ab plane, 3.87 along b and 3.44 along a, with a root mean square of 3.76.", "The resistivity times λ is 11.2 × 10⁻¹⁶ Ω m² along b, 12.6 at 5° from the normal to the ab plane and 17.2 at 5° from a, with a harmonic mean of 13.2.", "The mean plasma frequency is 2.96 eV for the majority spin and 2.32 eV for the minority spin, which add in squares. In these sums the two spins have 0.28 and 0.51 states per eV and atom, with root-mean-square velocities of 4.13 and 2.41 × 10⁵ m/s. With one relaxation time, the current's spin polarisation is 24%, in favour of the majority spin."]}, "run_times": {"this_property": ["r²SCAN single point with band energies, 39 runs (11 atoms, 600 k-points, spin-polarised): from 42 s to 59 s (both of those: bands at 365 k-points) on 16 vCPUs, summing to 33 min.", "BoltzTraP2, band interpolation and Boltzmann transport, 4 runs (11 atoms, 16 bands): from 10 s (128 irreducible k-points) to 52 s (2,799 irreducible k-points) on 4 vCPUs (Intel Xeon), summing to 91 s.", "BoltzTraP2, band interpolation and Boltzmann transport (11 atoms, 16 bands, 7,676 irreducible k-points): 3.0 min on 32 vCPUs (AMD EPYC).", "Together these used 10 vCPU-hours."]}}